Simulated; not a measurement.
{"formula": "NiCu5Al2", "space_group": "P4/mmm", "property": "orbital make-up of the electronic states", "method": {"name": "r²SCAN, with Löwdin's projections of the states", "program": "our DFT code", "known_error": "In our tests on 61 crystals, our DFT code and VASP agreed within 0.05 eV on a centre and 1 point on a share nine times in ten, but another choice of orbitals often changes a share by 10 to 60% of itself, and typically moves a centre by 0.1 eV, or by 0.3 for an early metal's d and 0.7 for a metal's p."}, "notes": ["Our DFT code projects the states on free atoms' orbitals, made orthogonal by Löwdin's method, and our own script averages over energy, so counts and shares are approximate.", "A shell's centre is the mean energy of the middle 80% of its filled states, over all its element's atoms, and its marks are the means around their 10% and 90% points. Its count includes its share of the bonds, so a formally empty shell has one too.", "Energies are from the Fermi level, and states are counted down to −12 eV, or −17 for Al 3p. A shell may have gaps between its marks, so its centre is a mean and needn't be a level. Weight in a distant band can pull a mark far out, and the centre too.", "Densities of states are of both spins, and are converged to about 5%, except beside narrow peaks and in dips. Those at the Fermi level are averaged over about 0.1 eV, so beside a steep edge they take in its tail.", "The rest of the states lies in shells that aren't named, such as most elements' outer s, or in no orbital, as between the atoms. Most metals' empty p shells aren't projected on, so their neighbours' counts and shares take in part of that weight."], "caution": "The crystal's structure or ground state is in some doubt; see the notes after the results.", "values": {"filled_shells": {"Ni 3d": {"electrons_per_atom": 9.0, "centre_eV": -1.69, "lower_mark_eV": -3.7, "upper_mark_eV": -0.8}, "Cu 3d": {"electrons_per_atom": 9.7, "centre_eV": -3.46, "lower_mark_eV": -4.8, "upper_mark_eV": -2.1}, "Al 3p": {"electrons_per_atom": 2.7, "centre_eV": -4.14, "lower_mark_eV": -7.6, "upper_mark_eV": -0.8}}, "states_at_the_fermi_level_per_eV_per_atom": 0.37, "mean_states_per_eV_per_atom_in_ranges_from_the_fermi_level": {"−1.5 to 0 eV": 0.71, "−0.3 to 0 eV": 0.4, "0 to 0.3 eV": 0.34, "0 to 1.5 eV": 0.24}, "shares_at_the_fermi_level_percent": {"Al 3p": 26, "Ni 3d": 18, "Cu 3d": 17, "the rest": 38}, "states_at_the_fermi_level_per_eV_per_atom_of_its_element": {"Ni 3d": 0.54, "Cu 3d": 0.1, "Al 3p": 0.39}}, "structure": {"cell": {"a": 3.554, "c": 7.503}, "sites": [["Ni", "1a", 0, 0, 0], ["Cu", "1d", 0.5, 0.5, 0.5], ["Cu", "4i", 0, 0.5, 0.2491], ["Al", "1b", 0, 0, 0.5], ["Al", "1c", 0.5, 0.5, 0]], "relaxed_in": "r²SCAN", "starting_structure": "a calculated one from the Open Quantum Materials Database"}, "ground_state": {"method": "r²SCAN", "program": "our DFT code", "energy_above_hull_meV_per_atom": 41, "magnetic_order": "none"}, "notes_on_the_results": {"notes": ["Within 1.5 eV of the Fermi level the density of states, per eV and atom and averaged over about 0.1 eV, is highest (1.36) at −1.20 eV. It stays above half of that from −1.88 to −0.98 eV, which reaches beyond those 1.5 eV. Within 1.5 eV of the Fermi level it is lowest (0.17) at +1.20 eV.", "The remaining notes are on the crystal's structure and ground state.", "The crystal's relaxation moved far from the starting structure."]}, "run_times": {"this_property": ["Our DFT code, r²SCAN single point with density of states (8 atoms, 500 k-points, 3,249-point k-mesh for the density of states): 16 s on 16 vCPUs (Intel Xeon)."]}}